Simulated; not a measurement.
{"formula": "ScHf2Ti3N6", "space_group": "C2/m", "property": "plasma frequency and Fermi velocity", "method": {"name": "r²SCAN", "program": "The DFT code and BoltzTraP2 26.3.1", "known_error": "In our tests on 28 metals, its plasma frequencies missed the measured ones by 13% in the median and were mostly too high, most of all in the magnets Fe and FeSn, at 1.7 and 2.6 times the measured."}, "notes": ["The sums over the Fermi surface are at 300 K, without spin–orbit coupling. The plasma frequency is Drude's, unscreened. All electrons are taken to have one mean free path λ, which isn't calculated. Correlations that make electrons heavier are left out."], "caution": "Some of these results are doubtful; see the notes after them.", "values": {"plasma_frequency_eV": 5.69, "rms_fermi_velocity_1e5_m_per_s": 5.98, "resistivity_times_mean_free_path_1e-16_ohm_m2": 9.64, "lowest_plasma_frequency_eV": 5.14, "highest_plasma_frequency_eV": 6.18, "resistivity_times_mean_free_path_along_best_axis_1e-16_ohm_m2": 8.55, "resistivity_times_mean_free_path_along_worst_axis_1e-16_ohm_m2": 11.0}, "structure": {"cell": {"a": 13.479, "b": 3.103, "c": 6.187, "beta": 103}, "sites": [["Sc", "2a", 0, 0, 0], ["Hf", "4i", 0.3353, 0, 0.6695], ["Ti", "2c", 0, 0, 0.5], ["Ti", "4i", 0.3362, 0, 0.1687], ["N", "4i", 0.1651, 0, 0.5878], ["N", "4i", 0.1692, 0, 0.0785], ["N", "4i", 0.4982, 0, 0.2558]], "relaxed_in": "r²SCAN", "starting_structure": "a calculated one from the Alexandria database"}, "ground_state": {"method": "r²SCAN", "program": "dft", "energy_above_hull_meV_per_atom": 35, "magnetic_order": "none"}, "notes_on_the_results": {"notes": ["The plasma frequency is 6.18 eV along b, 5.71 at 22° from the normal to the ab plane and 5.14 along [10−1], with a root mean square of 5.69. On their own k-mesh, these sums have 0.36 states per eV and atom at the Fermi level.", "The resistivity times λ is 8.55 × 10⁻¹⁶ Ω m² along b, 9.69 at 31° from the normal to the ab plane and 11.0 at 9° from [10−1], with a harmonic mean of 9.64.", "A check of the slopes at some points suggests that the interpolation makes the plasma frequency about 4% too low."]}, "run_times": {"this_property": ["r²SCAN single point with band energies, 16 runs (12 atoms, 405 k-points): from 14 s (bands at 176 k-points) to 39 s (bands at 1,531 k-points) on 16 vCPUs, summing to 6.7 min.", "BoltzTraP2, band interpolation and Boltzmann transport, 3 runs (12 atoms): from 6 s (6 bands, 176 irreducible k-points) to 15 s (7 bands, 1,171 irreducible k-points) on 4 vCPUs (AMD EPYC), summing to 29 s.", "BoltzTraP2, band interpolation and Boltzmann transport, 2 runs (12 atoms, 7 bands): 38 s (3,554 irreducible k-points) and 4.0 min (9,182 irreducible k-points) on 32 vCPUs (AMD EPYC).", "Together these used 4.3 vCPU-hours."]}}